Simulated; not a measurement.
{"title": "Selective deposition: binding and first reactions of MoCl₅ [molybdenum pentachloride] on bare Co(0001)", "notation": "A star marks what is bound to the surface.", "series": [{"series": "Selective deposition: MoCl₅ [molybdenum pentachloride] on each surface", "what_changes": "the surface"}, {"series": "Selective deposition: each precursor on bare Co(0001)", "what_changes": "the precursor"}], "method": {"slab": "The slab was cut from the bulk crystal, with 4 atomic layers. The lowest 2 are held at the bulk's places. For this record DFT relaxed all but the 32 held atoms of the slab's 64 (Co₆₄), in a periodic cell of 9.85 by 9.85 Å at 120° (0.84 nm²) that is 25 Å high.", "dft": "Plane-wave PAW DFT in our DFT code, with a cutoff of 510 eV (around which the plane waves fade out), a 3×3 mesh of k-points shifted from Γ by 0.5 and 0.5 of a step, Gaussian smearing of 0.2 eV and a dipole correction. Each gas is one molecule in a box, at the same cutoff. Structures were converged on r²SCAN+rVV10's own forces, to 0.03 eV/Å unless a doubt says otherwise, by our optimiser, in which a learned potential only chooses the next point. Each energy is then a single point with a search for lower electronic states, magnetic ones included. That search keeps the slab's magnetic order.", "search_for_poses": "Poses of the whole molecule were proposed by the learned potential PET-MAD-S 1.6.0, the learned potential PET-OMat-S 1.0.0 and another learned potential, from 288 starts and by brief heating. DFT relaxed 6 of the lowest. The bound state is the lowest that stayed whole, of those and of the reactions' own starts, and a lower one may exist.", "search_for_reactions": "The sorts of reaction were chosen by rule, from the molecule's groups and the face's sites. Each was searched with the potential PET-OMat (PET-OMat-S 1.0, learned from PBE with spin), with D3(BJ) added, from many docked starts at a few sites of each kind and from the lowest poses, by climbing from half-made bonds and by driving them. DFT followed the likeliest paths of the likeliest sorts, going by their tops and by how firmly their products are held. A product is its own path's, and a lower one may lie at another site. No barrier was searched for between the gas, the bound state and a path's own start. A lower path, or another reaction altogether, may exist.", "warnings": "The optimiser's points go through the program's interface for dynamics, which can warn of a trajectory's energy whenever the search jumps to an unrelated structure. A real change of electronic state at a given structure shows against its single point, and is then listed as a doubt.", "states": "All of these are r²SCAN+rVV10's, unless a key names another method. An atom's number is its place in the cell, and a bonded neighbour is any atom within about 1.3 times the sum of the covalent radii, which at a saddle can be a mere contact. Energies count from the surface before the step, with any arriving gas far away. An imaginary wavenumber is from DFT's curvature along a direction that the optimiser's model gave, so its size is a lower limit. Atoms' moments are Hirshfeld's. Where a molecule has no bound empty level, its LUMO is a state of its box. A d band's centre is taken from 10 eV below the Fermi level to 5 eV above. The dipole is the whole cell's, and is positive where its positive end is on top. Positions are those of the molecule and the atoms that hold it, with the vacuum along +z."}, "known_errors": ["This method's transition states missed our check against measurements: r²SCAN+rVV10 put 18 of 19, mostly of small molecules on silicon and metals, lower against the gas than experiments do, and was off by 0.38 eV on average (76% of their mean size, or 3.7 decades in a rate at 250 °C), and rev-vdW-DF2 by 0.30 eV (59%). A second check judged r²SCAN+rVV10's mean errors by pass marks that we fixed beforehand. Its measurements are mostly of small molecules, and its desorptions mostly of weakly bound ones, near 200 K. The 55 free-energy barriers to desorption from metals were 22% off, mostly too high, which passes, but is no better than guessing one value for all (rev-vdW-DF2 was 30% off, mostly too low, and misses). Without Au and Ag r²SCAN+rVV10's error is 32%, which would miss. The 31 on bare oxides and graphite were 18% off, which passes (rev-vdW-DF2 was 29% off, and misses). The 20 prefactors of desorption were 1.5 decades off, mostly too high, which only just passes, but is no better than guessing one value for all. The 16 free-energy barriers to a first reaction on metals were 26% off, mostly too low, which misses (rev-vdW-DF2 was 26% off, mostly too low, and misses). The 14 free-energy barriers to a layer's decomposition on metals were 51% off, mostly too high, which misses, and is no better than guessing one value for all (rev-vdW-DF2 was 50% off, and misses). The worst was four times too high, in a perfect layer that left its fragments no free site, and 3 more layers gave no value. The 10 chances that a precursor reacts at a collision were 4.2 decades off, too high in 8, which misses, and is no better than guessing one value for all (rev-vdW-DF2 was 4.0 decades off, too high in 8, and misses). About half of those references are our estimates from the dose that saturates a face, whereas the calculation is for its best site. The 12 chances that H₂ or CH₄ reacts at a collision with a metal were 1.6 decades off, too high in 12, which passes (rev-vdW-DF2 was 1.0 decades off, too high in 10, and passes). The 43 full layers' densities were 27% off, which misses. On metals the outcome was right for 42 of 43 molecules that react on heating, and 18 of 27 that leave whole, which misses. Another 5 of its slowest cases hadn't ended. No rate was checked for a precursor of Mo, Ru or Hf, on a native oxide, or for any precursor on a layer.", "In r²SCAN+rVV10, 39 bound states moved by 0.02 eV on average (1% of the binding), and by 0.2 eV at most. The tops of 34 fastest reactions moved by 0.11 eV (11% of the barrier): four were lower by 0.1 to 0.5 eV, and three were higher, the worst by 0.8 and 1.2 eV. Once a slower reaction's top fell by 0.5 eV, which made it the fastest. Both searches share their potentials and their rules for sites, so they can miss the same path.", "Four cases with cobalt's spin, three of them on its oxide, were repeated in VASP as r²SCAN+rVV10 single points. Of their 14 energies, 12 agree within 0.03 eV (by 1% of their mean size, on average). The other two are 0.4 and 1.1 eV higher in VASP (32% and 24%), which kept another spin in the first, and probably another electronic state in the second. Two repeats on the metal didn't finish.", "Outside the rates, energies are electronic ones, extrapolated to no smearing, with no zero-point, thermal or entropy terms and no spin–orbit coupling. They hold for this slab and coverage, and the slab's size wasn't varied for this case.", "The face is one ideal slab, without steps, defects or impurities other than any that its description names, and it carries one such molecule in each cell.", "These are calculated steps on ideal slabs, and no forecast of whether or where a film grows, even where the methods agree. A rule that we built on such steps called 22 of 50 published cases of selective deposition rightly (44%), where always saying “no selectivity” gets 25."], "doubts": ["Some of these results are doubtful; see the notes after them."], "binding": {"value": {"quantity": "adsorption energy, which is negative where it binds. With its sign turned it's the barrier to desorption, if none lies in the way of adsorption", "eV": {"r²SCAN+rVV10": -4.72, "optB88-vdW": -3.9, "rev-vdW-DF2": -3.93, "RPBE": -1.77}, "agreement": "The slab's 3 methods with dispersion agree on the sign, and span 0.82 eV, or 17% of r²SCAN+rVV10's value. RPBE, without dispersion, has the same sign as r²SCAN+rVV10."}, "relaxed_poses_above_the_lowest_in_r²SCAN+rVV10_eV": "0.00 (it reacted), 0.00 (it reacted), 0.24, 0.30, 0.30, 0.45. These are the relaxations' own energies, before any search for a lower magnetic state.", "held_by": "3 bonds between its Mo and the face's Co and 10 bonds between its Cl and the face's Co", "shortest_distances_Å": {"its Mo to the face's Co": 2.64, "its Cl to the face's Co": 2.32}, "its_most_stretched_bond": "Mo–Cl, by 22%", "states": {"the surface alone": {"bonded_neighbours_Å": {"Co49": "9 Co at 2.39 to 2.46", "Co53": "9 Co at 2.39 to 2.46"}, "bader_charges_e": {"Co49": -0.02, "Co53": -0.02}, "moments_muB": {"cell": 114.57, "Co49": 1.8, "Co53": 1.8}, "work_function_eV": 5.11, "d_band_centres_from_the_fermi_level_eV": {"Co49": -1.72, "Co53": -1.72}, "cell's_moment_by_method_muB": {"r²SCAN+rVV10": 114.6, "rev-vdW-DF2": 106.6, "optB88-vdW": 106.2, "RPBE": 107.5}, "dipole_e_Å": 0.02}, "the free molecule": {"bonded_neighbours_Å": {"Mo65": "Cl70 2.22, Cl69 2.24, Cl66 2.24, Cl68 2.31, Cl67 2.31"}, "bader_charges_e": {"Mo65": 2.08}, "moments_muB": {"molecule": 1.0, "Mo65": 0.79}, "homo_lumo_gap_eV": {"r²SCAN+rVV10": 0.49}}, "the bound molecule": {"bonded_neighbours_Å": {"Co49": "9 Co at 2.37 to 2.54, Cl67 2.57, Mo65 2.64", "Co53": "9 Co at 2.37 to 2.54, Cl68 2.57, Mo65 2.64", "Mo65": "Cl70 2.32, Cl69 2.44, Cl68 2.52, Cl67 2.52, Cl66 2.73, Co53 2.64, Co49 2.64, Co52 2.65"}, "bader_charges_e": {"Co49": 0.02, "Co53": 0.02, "Mo65": 1.37, "sum over the atoms from the gas": -1.38}, "moments_muB": {"cell": 117.88, "Co49": 1.81, "Co53": 1.81, "Mo65": 1.86}, "work_function_eV": 5.9, "dipole_e_Å": -0.34}}, "vibrations": {"method": "r²SCAN+rVV10, harmonic, with imaginary wavenumbers written as negative", "moving_atoms": "Cl5Mo", "zero_point_energy_less_the_reactants_eV": -0.0, "wavenumbers_per_cm": [365, 271, 228, 227, 213, 206, 183, 169, 145, 123, 117, 110, 106, 92, 79, 61, 54, 44]}, "positions_Å": "Co49 1.19 0.70 11.95; Co51 3.72 -3.55 12.06; Co52 2.46 -1.42 11.96; Co53 3.73 0.71 11.95; Co54 2.46 2.81 12.21; Co56 4.94 -1.40 12.04; Co57 6.16 0.73 12.03; Co61 -1.24 0.73 12.03; Co63 1.20 -3.55 12.06; Co64 -0.02 -1.40 12.04; Mo65 2.46 0.04 14.17; Cl66 2.46 -2.69 13.96; Cl67 -0.06 0.00 14.08; Cl68 4.98 0.00 14.08; Cl69 2.46 2.45 14.50; Cl70 2.45 -0.38 16.45"}, "reactions": [{"sort": "scission of its Mo–Cl bond", "equation": "MoCl₅ → MoCl₄* + Cl*", "reacting_bonds": {"where_the_path's_search_began": "with only the ligand brought to a Co atom bonded to nine Co", "bonds_to_break": ["Mo65–Cl66"], "pairs_that_the_search_drew_together": ["Cl66–Co49"]}, "outcome": "No barrier was found along this path. DFT followed it downhill to the reacted state. It starts 0.35 eV below the reactants apart, with the gas's nearest atom 3.8 Å from one of the surface's. The product has a lower form, which a learned potential found and DFT relaxed, and the way to it wasn't calculated. The reaction energy is that form's.", "values": [{"quantity": "reaction energy with all the products on the surface, from the reactants apart", "eV": {"r²SCAN+rVV10": -5.56, "optB88-vdW": -4.7, "rev-vdW-DF2": -4.76, "RPBE": -2.4}, "agreement": "The slab's 3 methods with dispersion agree on the sign, and span 0.86 eV, or 15% of r²SCAN+rVV10's value. RPBE, without dispersion, has the same sign as r²SCAN+rVV10."}], "notes": ["optB88-vdW's values are less sure, since the program warned of the path's end (changed order).", "rev-vdW-DF2's values are less sure, since the program warned of the path's end (changed order).", "RPBE's values are less sure, since the program warned of the path's end (lower energy magnetic state)."], "states": [{"state": "the path's start", "is": "no minimum, but the point from which DFT's free relaxation began, as the potential's search placed it", "energy_eV": -0.35, "lengths_Å": {"Mo65–Cl66": 2.28, "Cl66–Co49": 3.78}}, {"state": "the path's end", "is": "a minimum", "energy_eV": -4.98, "lengths_Å": {"Mo65–Cl66": 3.86, "Cl66–Co49": 2.37}, "bonded_neighbours_Å": {"Co49": "Cl66 2.37, 9 Co at 2.44 to 2.53", "Mo65": "Cl69 2.29, Cl67 2.41, Cl70 2.44, Cl68 2.65, Co54 2.31, Co58 2.74, Co59 2.91, Co53 3.05", "Cl66": "Co61 2.26, Co49 2.37, Co50 2.39"}, "bader_charges_e": {"Co49": 0.17, "Mo65": 1.31, "Cl66": -0.54, "sum over the atoms from the gas": -1.44}, "moments_muB": {"cell": 116.66, "Co49": 1.86, "Mo65": 1.16, "Cl66": 0.1}, "work_function_eV": 5.45, "dipole_e_Å": -0.14, "other_bonds_since_the_reactants": "Co50–Cl66, Co53–Mo65, Co53–Cl67, Co54–Mo65, Co55–Cl68, Co58–Mo65, Co58–Cl70, Co59–Mo65 and 4 more formed"}, {"state": "the settled product", "bonded_neighbours_Å": {"Co49": "Cl67 2.40, 9 Co at 2.44 to 2.52, Mo65 3.06", "Mo65": "Co54 2.20, Co59 3.06, Co49 3.06, Co58 3.09, Co53 3.09, Cl68 2.40, Cl67 2.40, Cl69 2.44, Cl70 2.51", "Cl66": "Co52 2.33, Co63 2.33, Co51 2.38"}, "bader_charges_e": {"Co49": 0.15, "Mo65": 1.25, "Cl66": -0.55}, "moments_muB": {"cell": 117.02, "Co49": 1.81, "Mo65": 1.17, "Cl66": 0.11}, "work_function_eV": 5.04, "dipole_e_Å": 0.05}], "positions_Å": {"the settled product": "Co49 1.24 0.72 12.12; Co50 -0.01 2.86 12.06; Co51 -1.23 4.98 12.05; Co52 2.46 -1.38 12.02; Co53 3.70 0.71 12.03; Co55 1.21 4.97 12.06; Co58 4.93 2.84 12.03; Co59 3.69 4.97 12.12; Co63 6.12 4.96 12.02; Mo65 2.51 2.82 13.96; Cl66 -2.55 5.74 13.87; Cl67 1.35 0.79 14.52; Cl68 3.69 4.84 14.52; Cl69 0.41 4.03 14.20; Cl70 4.68 1.56 14.11"}}], "rates": {"about": "Rates are by transition-state theory, from each named method's energies on r²SCAN+rVV10's structures, with a value for each temperature. The spread is the range of the methods' logarithms. rev-vdW-DF2 and optB88-vdW are close kin, so their agreement shows little. Gases are ideal, with their translation, rigid rotation, symmetry number and spin. Calculated vibrations are r²SCAN+rVV10's harmonic ones, of the whole molecule and of the surface's light atoms that it engages. A small imaginary one counts as real, and any under 50 cm⁻¹ is raised to that. Every site is taken to cover 0.2 nm², to match the calculated one, to ignore its neighbours and to trap each molecule that strikes it while it's empty. Desorption follows from that by detailed balance. “At once” marks a constant over kT/h, about 10¹³ s⁻¹, where this theory fails and no spread is given. A reaction's rate is how fast an unreacted site is converted for good, if that were its only reaction. A product can fall back until its by-product leaves, or until a further step uses it up, which is assumed to take a second. Only the time that a site spends unreacted is counted, so a rate can exceed that step's. A reaction with no barrier, whose product lies below the bound molecule, is taken straight from the gas, with no wait as that molecule, so its rate is an upper limit. The rate includes the wait for a molecule, so it can't exceed the collisions, and methods that all reach that limit may still differ on the barrier. Tunnelling, other conformers and a weakly bound molecule's free gliding are left out, so the spread isn't the whole error. These are single steps on an ideal face, and not rates of growth.", "celsius": [150, 250, 350, 450], "gas_pressure_Pa": 10, "log10_collisions_with_a_site_per_second": [4.2, 4.1, 4.1, 4.1], "the_whole_molecule": {"vibrations": "calculated", "entropy_of_adsorption_J_per_mol_K_at_250_C_and_1_bar": -182, "desorption": {"log10_prefactor_per_second_at_250_C": 17.4, "arrhenius_activation_energy_eV_at_250_C": {"r²SCAN+rVV10": 4.62, "rev-vdW-DF2": 3.83, "optB88-vdW": 3.8}, "log10_rate_constant_per_second": {"r²SCAN+rVV10": [-37.7, -27.1, -20.0, -14.8], "rev-vdW-DF2": [-28.2, -19.4, -13.5, -9.3], "optB88-vdW": [-27.8, -19.2, -13.3, -9.1], "spread": [9.9, 7.9, 6.7, 5.7]}}, "log10_share_of_sites_taken_if_it_did_not_react": {"r²SCAN+rVV10": [0.0, 0.0, 0.0, 0.0], "rev-vdW-DF2": [0.0, 0.0, 0.0, 0.0], "optB88-vdW": [0.0, 0.0, 0.0, 0.0], "spread": [0.0, 0.0, 0.0, 0.0]}}, "reactions": [{"equation": "MoCl₅ → MoCl₄* + Cl*", "note": "No barrier was found on the path to its product, so its rate is an upper limit.", "vibrations": "calculated", "log10_chance_that_a_colliding_molecule_reacts_before_it_leaves": {"r²SCAN+rVV10": [0.0, 0.0, 0.0, 0.0], "rev-vdW-DF2": [0.0, 0.0, 0.0, 0.0], "optB88-vdW": [0.0, 0.0, 0.0, 0.0], "spread": [0.0, 0.0, 0.0, 0.0]}, "log10_rate_per_site_per_second": {"r²SCAN+rVV10": [4.2, 4.1, 4.1, 4.1], "rev-vdW-DF2": [4.2, 4.1, 4.1, 4.1], "optB88-vdW": [4.2, 4.1, 4.1, 4.1], "spread": [0.0, 0.0, 0.0, 0.0]}}]}, "notes_on_the_results": {"doubts": ["The bound molecule has a bond far longer than in the gas (Mo–Cl, by 22%), so it's only loosely called whole."]}, "run_times": ["placing of the adsorbate's starts, by geometry alone: 2 s on 4 vCPUs (AMD EPYC).", "relaxations with a learned potential, and not DFT, 2 runs (70 atoms): 2 to 21 s each on one shared H100.", "anneals by molecular dynamics, and relaxations with a learned potential, and not DFT, 2 runs (70 atoms): 30 to 78 s each on one shared H100.", "search for poses with the learned potential PET-MAD-S 1.6.0 and D3 (70 atoms): 525 s on 16 vCPUs (AMD EPYC).", "search for poses with the learned potential PET-OMat-S 1.0.0 and D3 (70 atoms): 230 s on 16 vCPUs (Intel Xeon).", "r²SCAN+rVV10 relaxation in our DFT code, with the learned potential PET-OMat choosing the steps, 8 runs (64 to 70 atoms): 393 to 1,062 s each on 16 vCPUs (AMD EPYC).", "r²SCAN+rVV10 single point in our DFT code, with a search for lower electronic states, 5 runs (64 to 70 atoms): 295 to 564 s each on 16 vCPUs (AMD EPYC).", "r²SCAN+rVV10 relaxation of a molecule in our DFT code, with the learned potential PET-MAD choosing the steps (6 atoms): 102 s on 8 vCPUs (AMD EPYC).", "r²SCAN+rVV10 single point of a molecule in our DFT code, with a search for lower electronic states (6 atoms): 49 s on 8 vCPUs (AMD EPYC).", "search for the step's paths with the learned potential PET-OMat and D3(BJ) (70 atoms): 1,064 s on 16 vCPUs (AMD EPYC).", "r²SCAN+rVV10 search for saddles and their ends in our DFT code, with the learned potential PET-OMat choosing the steps (70 atoms): 2,977 s on 16 vCPUs (AMD EPYC).", "rev-vdW-DF2 single point in our DFT code, with a search for lower electronic states, 4 runs (64 to 70 atoms): 209 to 418 s each on 16 vCPUs (AMD EPYC, Intel Xeon).", "optB88-vdW single point in our DFT code, with a search for lower electronic states, 4 runs (64 to 70 atoms): 125 to 333 s each on 16 vCPUs (AMD EPYC).", "RPBE single point in our DFT code, with a search for lower electronic states, 4 runs (64 to 70 atoms): 110 to 386 s each on 16 vCPUs (AMD EPYC, Intel Xeon).", "rev-vdW-DF2 single point of a molecule in our DFT code, with a search for lower electronic states (6 atoms): 35 s on 8 vCPUs (AMD EPYC).", "optB88-vdW single point of a molecule in our DFT code, with a search for lower electronic states (6 atoms): 52 s on 8 vCPUs (AMD EPYC).", "RPBE single point of a molecule in our DFT code, with a search for lower electronic states (6 atoms): 34 s on 8 vCPUs (Intel Xeon).", "r²SCAN+rVV10 force constants by finite differences in our DFT code, 2 runs (70 atoms): 2,844 to 3,218 s each on 16 vCPUs (AMD EPYC).", "r²SCAN+rVV10 force constants by finite differences in our DFT code (6 atoms): 429 s on 8 vCPUs (AMD EPYC)."]}